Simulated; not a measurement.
{"formula": "Ag2InGaTe4", "space_group": "I-42m", "property": "lattice thermal conductivity", "of": {"temperature_K": 300}, "method": {"name": "the phonons' Boltzmann equation with three-phonon, four-phonon and isotope scattering, and wave-like tunnelling between branches, on forces from r²SCAN+rVV10", "program": "The DFT code, phono3py 4.13 and FourPhonon 1.3, with our own scripts for the force constants", "known_error": "In our test of r²SCAN near 300 K on 7 crystals with such strongly damped phonons, it was typically a factor of 1.4 from the measured value, and mostly too low."}, "notes": ["In and Ga are ordered here on sites with like surroundings, over which a real sample may mix them at random. The conductivity is the ordered model's. Scattering by disorder is left out, so the disordered alloy's may be several times lower, above all where it mixes unlike masses.", "The conductivity is a mean over directions, for the perfect lattice as it is at 0 K, whether or not that survives to this temperature.", "The force constants were fitted to the forces in 140 randomly displaced supercells, without the long-range forces of Born charges, for which the crystal's gap in r²SCAN+rVV10 is too narrow.", "The strongest bonds set the cubic forces' share, which says little of a loosely held atom.", "The carriers' medians are weighted by the heat that each mode carries, and that of the free path needn't be the product of the other two. These medians follow whichever modes still carry the heat, so more scattering can raise them.", "Branches are counted from the lowest at each wavevector.", "The phonons' mesh has 1,210 wavevectors, and a listed mode's share of the heat is that of all its equivalent wavevectors together. The modes nearest Γ also stand for the longer waves that the mesh misses, so their shares, and those of the lowest frequencies, depend on the mesh. The four-phonon rates are sampled at random, so the lifetime and share of a mode that is scattered mostly that way can be far off.", "Tunnelling between branches is in the conductivity, and is left out of the shares of the heat and of the medians.", "The grains' walls are taken to scatter every phonon. The values by axis within one grain have the bulk crystal's tunnelling.", "Wavevectors q are in the reciprocal axes of the conventional cell.", "The values leave out spin–orbit coupling.", "The remaining notes are on the crystal's structure and ground state.", "r²SCAN+rVV10 puts Cu's and Ag's filled d levels too high, so such a compound's gap is typically 0.6 to 1.1 eV too narrow, and can close.", "With spin–orbit coupling a gap in r²SCAN+rVV10 is usually too narrow, so it needn't be nearer the real one than the gap without."], "caution": "Some of these results are doubtful; see the notes after them.", "values": {"conductivity_W_per_m_K": 1.5, "conductivity_by_axis_W_per_m_K": {"a": 1.7, "b": 1.7, "c": 1.1}, "isotopically_pure_conductivity_W_per_m_K": 1.5, "conductivity_in_100_nm_grains_W_per_m_K": 1.1, "conductivity_by_axis_within_one_100_nm_grain_W_per_m_K": {"a": 1.2, "b": 1.2, "c": 0.74}, "frequency_below_which_heat_is_carried_in_100_nm_grains_cm-1": {"50%": 36, "90%": 80}, "percent_of_heat_by_the_lowest_three_branches_in_100_nm_grains": 45, "lattice_thermal_diffusivity_mm2_per_s": 1.2, "isochoric_heat_capacity_MJ_per_m3_K": 1.27, "heat_carriers": {"median_free_path_nm": 19, "median_speed_km_per_s": 1.4, "median_lifetime_ps": 15, "percent_of_heat_capacity_that_carries_half_the_heat": 1.2}, "frequency_below_which_heat_is_carried_cm-1": {"50%": 24, "90%": 71}, "percent_of_heat_by_frequency_cm-1": {"0 to 10": 14, "10 to 20": 26, "20 to 30": 17, "30 to 40": 13, "40 to 50": 9, "50 to 60": 6, "60 to 70": 4, "70 to 80": 4, "80 to 90": 2, "over 90": 5}, "percent_of_heat_by_branch": {"1": 22, "2": 22, "3": 16, "4": 5, "5": 6, "6": 6, "7 to 24": 23}, "modes_that_carry_the_most_heat": [{"branch": 3, "at": "q = (1/11, 0, 0)", "equivalent_wavevectors": 4, "frequency_cm-1": 15, "speed_km_per_s": 3.1, "lifetime_ps": 71, "percent_of_heat": 4.6}, {"branch": 1, "at": "q = (1/11, 0, 0)", "equivalent_wavevectors": 4, "frequency_cm-1": 8, "speed_km_per_s": 1.7, "lifetime_ps": 190, "percent_of_heat": 3.7}, {"branch": 1, "at": "q = (1/11, 0, 1/5)", "equivalent_wavevectors": 8, "frequency_cm-1": 9, "speed_km_per_s": 1.2, "lifetime_ps": 190, "percent_of_heat": 3.2}, {"branch": 3, "at": "q = (0, 0, 1/5)", "equivalent_wavevectors": 2, "frequency_cm-1": 16, "speed_km_per_s": 3.2, "lifetime_ps": 78, "percent_of_heat": 2.9}, {"branch": 2, "at": "q = (1/11, 0, 0)", "equivalent_wavevectors": 4, "frequency_cm-1": 9, "speed_km_per_s": 1.7, "lifetime_ps": 140, "percent_of_heat": 2.9}, {"branch": 3, "at": "q = (1/11, 0, 1/5)", "equivalent_wavevectors": 8, "frequency_cm-1": 23, "speed_km_per_s": 2.9, "lifetime_ps": 19, "percent_of_heat": 1.9}, {"branch": 2, "at": "q = (1/11, 0, 1/5)", "equivalent_wavevectors": 8, "frequency_cm-1": 12, "speed_km_per_s": 1.6, "lifetime_ps": 58, "percent_of_heat": 1.8}, {"branch": 2, "at": "q = (1/11, 1/11, 0)", "equivalent_wavevectors": 4, "frequency_cm-1": 12, "speed_km_per_s": 1.8, "lifetime_ps": 92, "percent_of_heat": 1.8}], "heat_capacity_weighted_anharmonic_linewidth_percent_of_frequency": 4.5, "cubic_forces_at_classical_thermal_displacements_percent_of_harmonic": 23, "four_phonon_percent_of_heat_carrying_phonons_scattering": 30, "tunnelling_percent_of_conductivity": 7}, "structure": {"cell": {"a": 6.249, "c": 12.999}, "sites": [["Ag", "4d", 0, 0.5, 0.25], ["In", "2a", 0, 0, 0], ["Ga", "2b", 0, 0, 0.5], ["Te", "8i", 0.2372, 0.2372, 0.3763]], "relaxed_in": "r²SCAN+rVV10", "starting_structure": "a calculated one from the Alexandria database"}, "ground_state": {"method": "r²SCAN+rVV10", "program": "dft", "energy_above_hull_meV_per_atom": 18, "magnetic_order": "none"}, "notes_on_the_results": {"notes": ["The conductivity would be 45% higher without four-phonon scattering, and 1% lower in the relaxation-time approximation.", "Our own correction for the longest sound waves, which phono3py's mesh samples poorly, gives 11% of the conductivity.", "Tunnelling isn't calculated again for the mean values without four-phonon scattering, with one isotope of each element and in grains, but is held at 0.10 W/(m K).", "By the fitted force constants, the lowest optical mode at Γ is 28 cm⁻¹, moving the atoms mostly perpendicular to c, with 43% of its kinetic energy on Te, 32% on Ag and 18% on In; and the lowest mode of the waves that double the cell, at the zone-boundary point q = (0, 0, 1), is 16 cm⁻¹, with 61% of its kinetic energy on Ag and 39% on Te. Under 40 cm⁻¹ the fit can be off by tens of cm⁻¹, and can hide a weak instability.", "At 300 K its phonons are strongly damped. Heat then also shifts their frequencies, which is left out, and can change the value by a third or more.", "A separate calculation of its harmonic spectrum, by frozen waves, found no imaginary mode at its own wavevectors.", "The remaining notes are on the crystal's structure and ground state.", "Another structure of this formula, one from the Materials Project in space group I-4, lies 17 meV per atom below the crystal."]}, "run_times": {"this_property": ["Drawing of randomly displaced supercells: 1 s on 4 vCPUs (AMD EPYC).", "r²SCAN+rVV10 single point, 144 runs: from 12 s (32 atoms, 12 k-points) to 85 s (40 atoms, 60 k-points) on 16 vCPUs (AMD EPYC), summing to 67 min.", "phono3py and FourPhonon, phonon Boltzmann transport with three-phonon scattering and randomly sampled four-phonon processes, after a fit of force constants to given forces (8 atoms, 1,210 three-phonon q-points): 2.1 min on 16 vCPUs (AMD EPYC).", "Together these used 18 vCPU-hours."]}}